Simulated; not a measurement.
{"formula": "Hf4TiZn5", "space_group": "P4/mmm", "property": "magnetic moments under pressure", "method": {"name": "r²SCAN, from cells of slightly less and more volume with the shape and atoms relaxed, at 0 K", "program": "our DFT code", "known_error": "In our tests of r²SCAN on three strongly magnetic metals, the net moment's fall with pressure was within 12% of the measured one in two of them, but three times too small in YFe₂, and in 29 crystals whose d ln m/d ln V was 1 or more, another meta-GGA found no magnetic order in half, and typically differed by a factor of two in the rest."}, "notes": ["The values leave out spin–orbit coupling."], "caution": "The crystal's structure or ground state is in some doubt; see the notes after the results.", "values": {"log_moment_slope_with_log_volume": 13.5, "hydrostatic_bulk_modulus_GPa": 123}, "structure": {"cell": {"a": 3.249, "c": 16.251}, "sites": [["Hf", "2g", 0, 0, 0.1934], ["Hf", "2g", 0, 0, 0.3978], ["Ti", "1a", 0, 0, 0], ["Zn", "1d", 0.5, 0.5, 0.5], ["Zn", "2h", 0.5, 0.5, 0.0896], ["Zn", "2h", 0.5, 0.5, 0.2955]], "relaxed_in": "r²SCAN", "starting_structure": "a calculated one from the Alexandria database"}, "ground_state": {"method": "r²SCAN", "program": "our DFT code", "energy_above_hull_meV_per_atom": 18, "magnetic_order": "antiferromagnetic", "kind_of_order_is_decided_in_this_method": false}, "repeats": [{"of": "a calculation under pressure", "report": ["This is VASP's calculation of the response to pressure, in r²SCAN, after the crystal was relaxed again.", "Under pressure: with 2% less and more volume (steps of 0.02 in ln V), and the shape and atoms relaxed, in the same magnetic order, the pressure changes by +3.10 and −2.40 GPa, which is a bulk modulus of 138 GPa.", "The integral of the spin density's size, which is 0.06 μB per atom, changes by −26.83% when squeezed and by +23.07% when stretched, so d ln m/d ln V is 12.48.", "To allow for noise, this repeat takes a kink 1.5 times as large as a first run would. It may leave a strained cell's shape less fully relaxed."], "run_times": {"this_calculation": ["The learned potential PET-OMat, finite-difference Hessian to precondition DFT's relaxation, 4 runs (20 atoms): 6 to 9 s each on 4 vCPUs (AMD EPYC), summing to 30 s."]}}], "notes_on_the_results": {"notes": ["With 2% less and more volume (steps of 0.02 in ln V), and the shape and atoms relaxed, in the same magnetic order, the pressure changes by +2.56 and −2.35 GPa, which is a bulk modulus of 123 GPa. Each 1% of volume changes a by 0.35% and c by 0.31%.", "The integral of the spin density's size, which is 0.06 μB per atom, changes by −29.55% when squeezed and by +24.27% when stretched, so d ln m/d ln V is 13.45.", "The remaining notes are on the crystal's structure and ground state.", "The magnetic order is undecided, since the lowest states are too close to rank with confidence. Only some starts reach its moments, and DFT often gives such a metal moments that the real one lacks, so this one's may not be real."]}, "run_times": {"this_property": ["Our DFT code, r²SCAN relaxation in a fixed cell, 6 runs (20 atoms, 264 k-points, spin-polarised): from 29 s (2 steps) to 1.9 min (3 steps) on 16 vCPUs, summing to 7.0 min."]}}